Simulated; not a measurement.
{"formula": "ReBr3", "space_group": "R-3m", "property": "magnetic ground state among collinear orders", "method": {"name": "r²SCAN+rVV10", "program": "our DFT code", "known_error": "On insulators without a U in our tests, it told rightly whether a magnet has a net moment or is an antiferromagnet in 124 of 135, missed measured ordered moments by 0.4 μB on average, and gave an order to 9 of 22 that really have none. Its competing phases and elements may have used one too. Put on one zero, their energies agreed within 0.13 meV per atom in nine of ten, but about one magnetic run in fifty ended in another state."}, "notes": ["The values leave out spin–orbit coupling."], "caution": "Some of these results are doubtful; see the notes after them.", "structure": {"cell": {"a": 10.658, "c": 21.831}, "sites": [["Re", "18h", 0.076, 0.924, 0.2756], ["Br", "18h", 0.1068, 0.8932, 0.1682], ["Br", "18h", 0.1062, 0.8938, 0.3885], ["Br", "18h", 0.1594, 0.8406, 0.7221]], "relaxed_in": "r²SCAN+rVV10", "starting_structure": "a calculated one from the Materials Cloud three-dimensional crystals database, as copied in the data set Massive Atomic Diversity"}, "values": {"magnetic_order": "none", "kind_of_order_is_decided_in_this_method": true, "net_moment_μB_per_formula_unit": 0.0}, "ground_state": {"method": "r²SCAN+rVV10", "program": "our DFT code", "energy_above_hull_meV_per_atom": 0}, "notes_on_the_results": {"notes": ["An estimate puts this formula's other structure higher. It rests on a stored DFT result in VASP's r²SCAN+rVV10, shifted by a fit to the scale of our DFT code's r²SCAN+rVV10. Only the shift depends on a structure that a learned potential relaxed.", "No lower state came from starting with parallel or opposed spins.", "At its size, the gap in r²SCAN+rVV10 is typically 20 to 40% too narrow, by our tests, and can be under half the real one."]}}